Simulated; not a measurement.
{"formula": "Cu2ZnGeS4", "space_group": "I-4", "property": "point defect", "of": {"defect": "Li on Zn's site"}, "method": {"name": "r²SCAN supercell at one k-point, searched from several starting structures in PBEsol, corrected for its size, and set against HSE06's band edges", "program": "VASP 6.6.1, with our DFT code for the band edges and the permittivity, and pydefect 0.10.1 for the correction", "known_error": "Twenty-four acceptors' levels were 0.26 eV from measured ones on average, and mostly too deep; formation energies were 0.5 eV off for Schottky and Frenkel pairs, nearly all in halides, and a like calculation of neutral oxygen vacancies was 0.8 eV off."}, "notes": ["Charges from +1 to −1 were calculated, in a supercell of 48 atoms whose images lie 9.9 Å apart. There, at one mean-value k-point, away from Γ, VASP relaxed six defect structures with PBEsol, and then, with r²SCAN, the best at each charge that the defect held. A relaxation stops, often at its first step in the second functional, once it is predicted to gain under 4 meV more in the first or 8 meV in the second, and that gain is counted. One that runs out of steps may have up to 50 meV left. The size correction (after Kumagai and Oba) uses a static permittivity of 10.3 to 10.7 by axis.", "Only the nearest neighbours are listed, so longer bonds may be left out.", "The remaining notes are on the crystal's structure and ground state.", "r²SCAN puts Cu's and Ag's filled d levels too high, so such a compound's gap is typically 0.6 to 1.1 eV too narrow, and can close."], "values": {"host_band_gap_eV": 1.9, "stable_charges": [0, -1], "transition_levels": [{"charges": "0/-1", "above_valence_band_eV": 0.07, "below_conduction_band_eV": 1.83, "kind": "shallow acceptor"}], "formation_energy_with_fermi_level_at_valence_band_top_eV": {"0": 0.92, "-1": 1.0}, "formation_energy_with_fermi_level_in_mid_gap_eV": 0.05, "growth_for_these_energies": {"favours_the_defect": "most", "chemical_potentials_from_elements_at_0_K_eV": {"Li": -2.39, "Zn": -1.59}, "in_equilibrium_with": ["solid Cu₃GeS₄ from Alexandria", "solid Li₂ZnGeS₄"]}}, "structure": {"cell": {"a": 5.308, "c": 10.526}, "sites": [["Cu", "2a", 0, 0, 0], ["Cu", "2c", 0, 0.5, 0.25], ["Zn", "2b", 0, 0, 0.5], ["Ge", "2d", 0, 0.5, 0.75], ["S", "8g", 0.2423, 0.2501, 0.8729]], "relaxed_in": "r²SCAN", "starting_structure": "a calculated one from the Materials Cloud three-dimensional crystals database, as copied in the data set Massive Atomic Diversity"}, "ground_state": {"method": "r²SCAN", "program": "our DFT code", "energy_above_hull_meV_per_atom": 0, "magnetic_order": "none"}, "notes_on_the_results": {"notes": ["Aligned by the mean electrostatic potential, HSE06's valence-band top lies 0.68 eV below r²SCAN's, and its conduction-band bottom 0.18 eV above r²SCAN's, whose gap is 1.04 eV with the supercell's settings. Unless it is said below, a deep level stays put while those edges move, so its depth changes by that edge's shift.", "The level (0/−1) is shallow: no deeper state of its hole was found by a search that began in PBEsol, and a hydrogen-like model with a calculated band mass of 0.58 free-electron masses binds it by roughly 0.073 eV.", "At a charge of −1, it has 4 S at 2.35 Å, where Zn had 4 S at 2.33 Å.", "With the Fermi level less than 0.91 eV below the conduction-band bottom its energy is below zero, so it would form until it had pushed the Fermi level back."]}, "run_times": {"this_property": ["Our DFT code, r²SCAN single point (8 atoms, 75 k-points): 6 s on 4 vCPUs (AMD EPYC).", "Our DFT code, HSE06 single point with band energies (8 atoms, 5×5×5 k-mesh, bands at 1 k-point): 59 s on 16 vCPUs (AMD EPYC).", "Our DFT code, r²SCAN single point with band energies (8 atoms, 128 k-points, bands at 4 k-points): 8 s on 4 vCPUs (AMD EPYC).", "Our DFT code, r²SCAN DFPT Γ-point phonons, permittivity and Born charges with their ground state (8 atoms, 144 k-points, 9×9×9 k-mesh for the density and further k-points of its own for the field's response): 57 s on 16 vCPUs (AMD EPYC).", "pydefect, finite-size charge corrections, 5 runs: 2 to 3 s each on 4 vCPUs (AMD EPYC), summing to 13 s.", "Its runs, timed or not, include those on the perfect crystal, and any on an element, but not those behind its hull of competing phases."]}}